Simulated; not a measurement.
{"pair": "Ge–In", "atomic_numbers": [32, 49], "series": ["Short-range repulsion between Ge and another atom", "Short-range repulsion between In and another atom"], "about": "The energy of two neutral atoms as they're pushed together, over that of the separate atoms in the same method. It sets how an ion scatters and slows in plasma etching, sputtering and implantation. Each value is that of the lowest electronic state found with the nuclei at rest. A real collision can be too fast to stay in that state, and can eject electrons, and in a solid the neighbours change the last few eV.", "method": "All-electron calculations in PySCF, spin-unrestricted, with scalar relativity (spin-free X2C), Gaussian nuclei, density fitting and no spin–orbit coupling. The basis is Dyall's uncontracted all-electron triple-zeta one, to which we added even-tempered diffuse functions, and d and f functions in its gaps. It has no counterpoise correction. Of the functionals, r²SCAN is the main one, and only ωB97M-V has a term for dispersion.", "search": "At each distance r²SCAN searched the spins and the numbers of filled σ, π, δ and φ orbitals, in the like double-zeta basis, with real orbitals and the symmetry C2v. It moved one electron at a time, tried the neighbouring distances' configurations and orbitals, and tried opposite spins on the two atoms. The other methods ranked up to twelve of its configurations within 2 eV of its lowest, in that basis. Its own lowest few and each of theirs were then run in the triple-zeta basis, where each method gives its lowest. They all start from r²SCAN's orbitals, so they can miss a state that it puts higher or lacks, as where Hartree–Fock would part the two spins further, or slide into another of the same symmetry. No solution's stability was tested, so one may be a saddle point, and too high. For each free atom, up to eight within 2 eV were run in every method. A d-block atom was also run from every high-spin filling of its s and d orbitals, and of their hybrids. Under about 100 eV, Hartree–Fock then made a like search of its own for the pair, and gives the lower of its two results. MP2 and CCSD(T) weren't run on that search's states.", "correlated_methods": "CCSD(T) is unrestricted MP2 in the triple-zeta basis, plus the difference between CCSD(T) and MP2 in the double-zeta one, without its highest empty orbitals. For the pair it's the lowest over the configurations that are lowest in r²SCAN, ωB97M-V or MP2. A run with an amplitude over 0.6 has broken down, and isn't counted, for the pair or for an atom. CCSD(T) also needs the same Hartree–Fock determinant in both bases. So under 100 eV it isn't given where a jump in the difference between their MP2 correlation energies suggests otherwise, as at about 0.2% of points. MP2 and CCSD(T) correlate the outer 27 of the 81 electrons, and are given only at distances where a gap still lies between those and the rest. In MP2 tests of four heavy pairs that freeze shallow shells, that raised the repulsion by up to 4% at 20 to 110 eV, and by up to 16% at a few eV.", "formulas": "ZBL, Kr–C and Molière aren't calculations of this pair. They're the general screened Coulomb formulas that simulators of sputtering and implantation use, with the last two on Firsov's screening length, as in SDTrimSP's manual (Mutzke et al., report IPP 2019-02).", "numerical_checks": "A sample of 89 pairs was searched again, about twice as widely. Atoms with open d shells are the hardest to search, and there is one such atom in 39 of those pairs, and two in 14. Of the sample's 1845 distances, the second search was over 0.05 eV lower at 5 (at worst by 0.08 eV, for Mg–La at 2.2 Å, or 4% of its energy of 2.11 eV), and the first at 4 (at worst by 0.12 eV, for Br–Zr at 2 Å, or 7.1% of its energy of -1.67 eV). At 24 test geometries of 12 pairs, a much finer grid, exact integrals on the same density, and dropping fewer nearly dependent functions each moved r²SCAN's repulsion by at most 0.004 eV, and at most 0.7%.", "lab_check": "This sort of pair hasn't been checked against measurements, which we have only for pairs of noble gases. Pairs of noble gases missed our check against 26 curves of 14 pairs, which were fitted to the scattering of fast beams between 1954 and 1974, and mostly come from one review (Leonas, Sov. Phys. Usp. 15, 266 (1973)). At the middles of those curves, from 0.4 to 78 eV, r²SCAN's closest approach is off by a mean 5.4% (the mark was 5%, the signed mean is +3.7% and the worst 13%), CCSD(T)'s by 5.4% and the ZBL formula's by 9.7%. In its changes between pairs, of a mean 0.61 Å, r²SCAN is off by 21% (the mark was a third), with the right sign in 219 of the 222 over 0.1 Å.", "doubts": ["Some of these results are doubtful; see the notes after them."], "free_atoms_in_r²SCAN": {"Ge": {"spin": 2, "highest_filled_level_eV": -4.69}, "In": {"spin": 1, "highest_filled_level_eV": -3.06}}, "energies_eV": [{"distance_Å": 0.3, "r²SCAN": 9584.0, "LDA": 9559.9, "PBE0": 9578.8, "ωB97M-V": 9584.1, "Hartree–Fock": 9597.0, "ZBL": 9785.3, "Kr–C": 9391.5, "Molière": 9917.4}, {"distance_Å": 0.35, "r²SCAN": 6433.4, "LDA": 6413.6, "PBE0": 6429.1, "ωB97M-V": 6433.9, "Hartree–Fock": 6442.7, "ZBL": 6568.3, "Kr–C": 6304.0, "Molière": 6957.2}, {"distance_Å": 0.4, "r²SCAN": 4533.2, "LDA": 4517.0, "PBE0": 4530.4, "ωB97M-V": 4534.1, "Hartree–Fock": 4543.2, "ZBL": 4562.5, "Kr–C": 4368.3, "Molière": 5034.5}, {"distance_Å": 0.45, "r²SCAN": 3227.0, "LDA": 3214.5, "PBE0": 3224.8, "ωB97M-V": 3227.9, "Hartree–Fock": 3233.5, "ZBL": 3257.3, "Kr–C": 3105.6, "Molière": 3724.7}, {"distance_Å": 0.5, "r²SCAN": 2295.4, "LDA": 2285.5, "PBE0": 2293.8, "ωB97M-V": 2296.4, "Hartree–Fock": 2300.2, "ZBL": 2378.1, "Kr–C": 2255.3, "Molière": 2801.0}, {"distance_Å": 0.6, "r²SCAN": 1251.2, "LDA": 1244.3, "PBE0": 1250.7, "ωB97M-V": 1252.4, "Hartree–Fock": 1255.5, "ZBL": 1335.4, "Kr–C": 1251.9, "Molière": 1639.5}, {"distance_Å": 0.7, "r²SCAN": 742.2, "LDA": 736.5, "PBE0": 742.0, "ωB97M-V": 743.4, "Hartree–Fock": 746.9, "ZBL": 790.3, "Kr–C": 732.5, "Molière": 990.6}, {"distance_Å": 0.8, "r²SCAN": 458.2, "LDA": 453.6, "PBE0": 458.5, "ωB97M-V": 459.5, "Hartree–Fock": 463.9, "MP2": 460.8, "CCSD(T)": 461.5, "ZBL": 486.3, "Kr–C": 445.6, "Molière": 611.7}, {"distance_Å": 0.9, "r²SCAN": 284.5, "LDA": 280.7, "PBE0": 284.9, "ωB97M-V": 285.7, "Hartree–Fock": 290.0, "MP2": 285.5, "CCSD(T)": 286.6, "ZBL": 308.5, "Kr–C": 279.0, "Molière": 383.9}, {"distance_Å": 1.0, "r²SCAN": 175.3, "LDA": 172.4, "PBE0": 175.7, "ωB97M-V": 176.3, "Hartree–Fock": 179.2, "MP2": 175.4, "CCSD(T)": 176.3, "ZBL": 200.7, "Kr–C": 178.5, "Molière": 244.0}, {"distance_Å": 1.1, "r²SCAN": 108.8, "LDA": 106.4, "PBE0": 109.2, "ωB97M-V": 109.7, "Hartree–Fock": 112.1, "MP2": 108.5, "CCSD(T)": 109.3, "ZBL": 133.4, "Kr–C": 116.1, "Molière": 156.7}, {"distance_Å": 1.2, "r²SCAN": 68.4, "LDA": 66.46, "PBE0": 68.88, "ωB97M-V": 69.22, "Hartree–Fock": 71.43, "MP2": 68.06, "CCSD(T)": 68.79, "ZBL": 90.43, "Kr–C": 76.43, "Molière": 101.4}, {"distance_Å": 1.3, "r²SCAN": 43.56, "LDA": 41.88, "PBE0": 44.04, "ωB97M-V": 44.32, "Hartree–Fock": 46.45, "MP2": 43.22, "CCSD(T)": 43.9, "ZBL": 62.38, "Kr–C": 50.83, "Molière": 66.13}, {"distance_Å": 1.4, "r²SCAN": 27.89, "LDA": 26.39, "PBE0": 28.36, "ωB97M-V": 28.6, "Hartree–Fock": 30.72, "MP2": 27.6, "CCSD(T)": 28.23, "ZBL": 43.73, "Kr–C": 34.07, "Molière": 43.37}, {"distance_Å": 1.5, "r²SCAN": 17.77, "LDA": 16.41, "PBE0": 18.21, "ωB97M-V": 18.43, "Hartree–Fock": 20.56, "MP2": 17.56, "CCSD(T)": 18.12, "ZBL": 31.1, "Kr–C": 22.98, "Molière": 28.59}, {"distance_Å": 1.6, "r²SCAN": 11.12, "LDA": 9.865, "PBE0": 11.52, "ωB97M-V": 11.74, "Hartree–Fock": 13.82, "MP2": 10.96, "CCSD(T)": 11.44, "ZBL": 22.42, "Kr–C": 15.58, "Molière": 18.93}, {"distance_Å": 1.8, "r²SCAN": 3.716, "LDA": 2.657, "PBE0": 4.054, "ωB97M-V": 4.272, "Hartree–Fock": 6.141, "MP2": 3.616, "CCSD(T)": 4.035, "ZBL": 12.07, "Kr–C": 7.258, "Molière": 8.392}, {"distance_Å": 2.0, "r²SCAN": 0.413, "LDA": -0.457, "PBE0": 0.652, "ωB97M-V": 0.892, "Hartree–Fock": 1.976, "MP2": 0.427, "CCSD(T)": 0.715, "ZBL": 6.762, "Kr–C": 3.426, "Molière": 3.767}, {"distance_Å": 2.2, "r²SCAN": -1.416, "LDA": -1.959, "PBE0": -1.212, "ωB97M-V": -0.96, "Hartree–Fock": -0.064, "MP2": -1.298, "CCSD(T)": -1.089, "ZBL": 3.906, "Kr–C": 1.634, "Molière": 1.708}, {"distance_Å": 2.4, "r²SCAN": -2.17, "LDA": -2.632, "PBE0": -1.995, "ωB97M-V": -1.729, "Hartree–Fock": -0.99, "MP2": -2.009, "CCSD(T)": -1.862, "ZBL": 2.311, "Kr–C": 0.786, "Molière": 0.781}], "closest_approach": {"about": "The turning point of a head-on collision with that energy in the centre-of-mass frame, by interpolating each method's energies.", "values": [{"energy_eV": 1, "distance_Å": {"r²SCAN": 1.954, "LDA": 1.887, "PBE0": 1.973, "ωB97M-V": 1.991, "Hartree–Fock": 2.077, "MP2": 1.953, "CCSD(T)": 1.977, "ZBL": 2.734, "Kr–C": 2.334, "Molière": 2.337}, "formulas'_errors_in_%_of_r²SCAN's_distance": {"ZBL": 39.9, "Kr–C": 19.5, "Molière": 19.6}, "of_the_methods_but_Hartree–Fock": {"spread_in_%_of_r²SCAN's_distance": 5.3, "against_ZBL": "all stop the atoms closer together"}}, {"energy_eV": 3, "distance_Å": {"r²SCAN": 1.833, "LDA": 1.785, "PBE0": 1.848, "ωB97M-V": 1.86, "Hartree–Fock": 1.937, "MP2": 1.829, "CCSD(T)": 1.848, "ZBL": 2.3, "Kr–C": 2.036, "Molière": 2.057}, "formulas'_errors_in_%_of_r²SCAN's_distance": {"ZBL": 25.5, "Kr–C": 11.1, "Molière": 12.3}, "of_the_methods_but_Hartree–Fock": {"spread_in_%_of_r²SCAN's_distance": 4.1, "against_ZBL": "all stop the atoms closer together"}}, {"energy_eV": 10, "distance_Å": {"r²SCAN": 1.622, "LDA": 1.597, "PBE0": 1.63, "ωB97M-V": 1.634, "Hartree–Fock": 1.683, "MP2": 1.619, "CCSD(T)": 1.628, "ZBL": 1.864, "Kr–C": 1.716, "Molière": 1.757}, "formulas'_errors_in_%_of_r²SCAN's_distance": {"ZBL": 14.9, "Kr–C": 5.8, "Molière": 8.3}, "of_the_methods_but_Hartree–Fock": {"spread_in_%_of_r²SCAN's_distance": 2.3, "against_ZBL": "all stop the atoms closer together"}}, {"energy_eV": 30, "distance_Å": {"r²SCAN": 1.384, "LDA": 1.372, "PBE0": 1.387, "ωB97M-V": 1.389, "Hartree–Fock": 1.406, "MP2": 1.381, "CCSD(T)": 1.386, "ZBL": 1.511, "Kr–C": 1.432, "Molière": 1.488}, "formulas'_errors_in_%_of_r²SCAN's_distance": {"ZBL": 9.2, "Kr–C": 3.5, "Molière": 7.6}, "of_the_methods_but_Hartree–Fock": {"spread_in_%_of_r²SCAN's_distance": 1.2, "against_ZBL": "all stop the atoms closer together"}}, {"energy_eV": 100, "distance_Å": {"r²SCAN": 1.118, "LDA": 1.113, "PBE0": 1.119, "ωB97M-V": 1.12, "Hartree–Fock": 1.125, "MP2": 1.117, "CCSD(T)": 1.119, "ZBL": 1.174, "Kr–C": 1.135, "Molière": 1.203}, "formulas'_errors_in_%_of_r²SCAN's_distance": {"ZBL": 5.0, "Kr–C": 1.6, "Molière": 7.6}, "of_the_methods_but_Hartree–Fock": {"spread_in_%_of_r²SCAN's_distance": 0.6, "against_ZBL": "all stop the atoms closer together"}}, {"energy_eV": 300, "distance_Å": {"r²SCAN": 0.889, "LDA": 0.886, "PBE0": 0.889, "ωB97M-V": 0.89, "Hartree–Fock": 0.893, "MP2": 0.89, "CCSD(T)": 0.89, "ZBL": 0.906, "Kr–C": 0.884, "Molière": 0.954}, "formulas'_errors_in_%_of_r²SCAN's_distance": {"ZBL": 2.0, "Kr–C": -0.5, "Molière": 7.3}, "of_the_methods_but_Hartree–Fock": {"spread_in_%_of_r²SCAN's_distance": 0.5, "against_ZBL": "all stop the atoms closer together"}}, {"energy_eV": 1000, "distance_Å": {"r²SCAN": 0.641, "LDA": 0.64, "PBE0": 0.641, "ωB97M-V": 0.642, "Hartree–Fock": 0.642, "ZBL": 0.654, "Kr–C": 0.641, "Molière": 0.698}, "formulas'_errors_in_%_of_r²SCAN's_distance": {"ZBL": 2.0, "Kr–C": -0.1, "Molière": 8.8}, "of_the_methods_but_Hartree–Fock": {"spread_in_%_of_r²SCAN's_distance": 0.2, "against_ZBL": "all stop the atoms closer together"}}, {"energy_eV": 3000, "distance_Å": {"r²SCAN": 0.4607, "LDA": 0.4601, "PBE0": 0.4606, "ωB97M-V": 0.4607, "Hartree–Fock": 0.4609, "ZBL": 0.4628, "Kr–C": 0.4553, "Molière": 0.4877}, "formulas'_errors_in_%_of_r²SCAN's_distance": {"ZBL": 0.5, "Kr–C": -1.2, "Molière": 5.9}, "of_the_methods_but_Hartree–Fock": {"spread_in_%_of_r²SCAN's_distance": 0.1, "against_ZBL": "all stop the atoms closer together"}}]}, "momentum_transfer_cross_section": {"about": "The classical scattering integral of 1 − cos θ over the impact area, at that energy in the centre-of-mass frame, by our own quadrature. A calculated curve counts only where it's positive, so the pair's attraction is left out. The nuclear stopping is the energy that the moving atom loses to one at rest, integrated over the impact area, and so is that area times half its loss in a head-on collision. It's for the elements' mean masses, and leaves out electronic stopping.", "values": [{"energy_eV": 100, "area_Å²": {"r²SCAN": 4.49, "LDA": 4.45, "PBE0": 4.5, "ωB97M-V": 4.51, "Hartree–Fock": 4.56, "MP2": 4.48, "CCSD(T)": 4.5, "ZBL": 5.03, "Kr–C": 4.67, "Molière": 5.17}, "formulas'_errors_in_%_of_r²SCAN's_area": {"ZBL": 12.0, "Kr–C": 3.9, "Molière": 15.1}, "nuclear_stopping": {"Ge on In": {"energy_in_the_laboratory_eV": 163, "eV_Å²": {"r²SCAN": 348.0, "ZBL": 390.0}}, "In on Ge": {"energy_in_the_laboratory_eV": 258, "eV_Å²": {"r²SCAN": 551.0, "ZBL": 617.0}}}}, {"energy_eV": 300, "area_Å²": {"r²SCAN": 2.91, "LDA": 2.89, "PBE0": 2.91, "ωB97M-V": 2.92, "Hartree–Fock": 2.93, "MP2": 2.91, "CCSD(T)": 2.92, "ZBL": 3.07, "Kr–C": 2.92, "Molière": 3.35}, "formulas'_errors_in_%_of_r²SCAN's_area": {"ZBL": 5.6, "Kr–C": 0.2, "Molière": 15.2}, "nuclear_stopping": {"Ge on In": {"energy_in_the_laboratory_eV": 490, "eV_Å²": {"r²SCAN": 677.0, "ZBL": 715.0}}, "In on Ge": {"energy_in_the_laboratory_eV": 774, "eV_Å²": {"r²SCAN": 1070.0, "ZBL": 1130.0}}}}, {"energy_eV": 1000, "area_Å²": {"r²SCAN": 1.61, "LDA": 1.61, "PBE0": 1.61, "ωB97M-V": 1.61, "Hartree–Fock": 1.62, "ZBL": 1.66, "Kr–C": 1.59, "Molière": 1.89}, "formulas'_errors_in_%_of_r²SCAN's_area": {"ZBL": 2.9, "Kr–C": -1.3, "Molière": 16.9}, "nuclear_stopping": {"Ge on In": {"energy_in_the_laboratory_eV": 1633, "eV_Å²": {"r²SCAN": 1250.0, "ZBL": 1290.0}}, "In on Ge": {"energy_in_the_laboratory_eV": 2581, "eV_Å²": {"r²SCAN": 1980.0, "ZBL": 2030.0}}}}, {"energy_eV": 3000, "area_Å²": {"r²SCAN": 0.845, "LDA": 0.843, "PBE0": 0.845, "ωB97M-V": 0.846, "Hartree–Fock": 0.846, "ZBL": 0.867, "Kr–C": 0.837, "Molière": 0.983}, "formulas'_errors_in_%_of_r²SCAN's_area": {"ZBL": 2.6, "Kr–C": -1.0, "Molière": 16.3}, "nuclear_stopping": {"Ge on In": {"energy_in_the_laboratory_eV": 4898, "eV_Å²": {"r²SCAN": 1970.0, "ZBL": 2020.0}}, "In on Ge": {"energy_in_the_laboratory_eV": 7743, "eV_Å²": {"r²SCAN": 3110.0, "ZBL": 3190.0}}}}]}, "electronic_states": {"about": "In r²SCAN. The screening is the energy as a share of the bare nuclei's repulsion. The spin is the excess of electrons with one spin over those with the other, or 2S. Where S² is well over S(S + 1), the determinant mixes several spin states, and its spin needn't be the true ground state's. Other methods' spins are given where their lowest configuration's differs. A dipole is positive if the second atom's end is. The next configuration's energy is over the lowest's, and is given only where one that was run lies within 1 eV. It has to differ in its numbers of σ, π, δ or φ electrons, or of doubly filled orbitals.", "values": [{"distance_Å": 0.3, "screening": 0.127, "electrons": "30 σ, 36 π, 12 δ, 3 φ", "spin": 1, "S²": 0.75, "highest_filled_level_eV": -5.6, "dipole_D": -1.19, "starts_tried": 10}, {"distance_Å": 0.35, "screening": 0.0997, "electrons": "31 σ, 36 π, 12 δ, 2 φ", "spin": 1, "S²": 1.75, "highest_filled_level_eV": -2.53, "dipole_D": -1.3, "spin_in_other_methods": {"LDA": 3, "PBE0": 3, "ωB97M-V": 3, "Hartree–Fock": 3}, "next_configuration_eV": 0.77, "starts_tried": 18}, {"distance_Å": 0.4, "screening": 0.0803, "electrons": "32 σ, 36 π, 12 δ, 1 φ", "spin": 1, "S²": 0.75, "highest_filled_level_eV": -4.6, "dipole_D": -2.05, "starts_tried": 12}, {"distance_Å": 0.45, "screening": 0.0643, "electrons": "32 σ, 36 π, 13 δ", "spin": 1, "S²": 0.75, "highest_filled_level_eV": -0.66, "dipole_D": -0.56, "next_configuration_eV": 0.13, "starts_tried": 11}, {"distance_Å": 0.5, "screening": 0.0508, "electrons": "33 σ, 36 π, 12 δ", "spin": 1, "S²": 0.75, "highest_filled_level_eV": -2.32, "dipole_D": -2.09, "starts_tried": 9}, {"distance_Å": 0.6, "screening": 0.0333, "electrons": "33 σ, 36 π, 12 δ", "spin": 1, "S²": 0.76, "highest_filled_level_eV": -2.33, "dipole_D": -2.92, "starts_tried": 8}, {"distance_Å": 0.7, "screening": 0.023, "electrons": "33 σ, 36 π, 12 δ", "spin": 1, "S²": 0.75, "highest_filled_level_eV": -1.68, "dipole_D": -4.69, "starts_tried": 8}, {"distance_Å": 0.8, "screening": 0.0162, "electrons": "33 σ, 36 π, 12 δ", "spin": 1, "S²": 0.75, "highest_filled_level_eV": -3.63, "dipole_D": -1.57, "starts_tried": 6}, {"distance_Å": 0.9, "screening": 0.0113, "electrons": "33 σ, 36 π, 12 δ", "spin": 1, "S²": 0.76, "highest_filled_level_eV": -6.83, "dipole_D": -0.43, "starts_tried": 6}, {"distance_Å": 1.0, "screening": 0.00776, "electrons": "33 σ, 36 π, 12 δ", "spin": 1, "S²": 0.76, "highest_filled_level_eV": -6.32, "dipole_D": 0.22, "next_configuration_eV": 0.28, "starts_tried": 6}, {"distance_Å": 1.1, "screening": 0.0053, "electrons": "34 σ, 35 π, 12 δ", "spin": 1, "S²": 0.76, "highest_filled_level_eV": -6.2, "dipole_D": -0.23, "next_configuration_eV": 0.39, "starts_tried": 6}, {"distance_Å": 1.2, "screening": 0.00364, "electrons": "34 σ, 35 π, 12 δ", "spin": 1, "S²": 0.76, "highest_filled_level_eV": -5.92, "dipole_D": 0.08, "next_configuration_eV": 0.86, "starts_tried": 6}, {"distance_Å": 1.3, "screening": 0.00251, "electrons": "34 σ, 35 π, 12 δ", "spin": 1, "S²": 0.76, "highest_filled_level_eV": -5.69, "dipole_D": 0.34, "starts_tried": 8}, {"distance_Å": 1.4, "screening": 0.00173, "electrons": "34 σ, 35 π, 12 δ", "spin": 1, "S²": 0.76, "highest_filled_level_eV": -5.5, "dipole_D": 0.57, "starts_tried": 9}, {"distance_Å": 1.5, "screening": 0.00118, "electrons": "34 σ, 35 π, 12 δ", "spin": 1, "S²": 0.76, "highest_filled_level_eV": -5.32, "dipole_D": 0.78, "starts_tried": 11}, {"distance_Å": 1.6, "screening": 0.000788, "electrons": "34 σ, 35 π, 12 δ", "spin": 1, "S²": 0.76, "highest_filled_level_eV": -5.15, "dipole_D": 0.98, "starts_tried": 10}, {"distance_Å": 1.8, "screening": 0.000296, "electrons": "34 σ, 35 π, 12 δ", "spin": 1, "S²": 0.76, "highest_filled_level_eV": -4.84, "dipole_D": 1.34, "next_configuration_eV": 0.65, "starts_tried": 12}, {"distance_Å": 2.0, "screening": 3.66e-05, "electrons": "35 σ, 34 π, 12 δ", "spin": 3, "S²": 3.75, "highest_filled_level_eV": -4.48, "dipole_D": 0.58, "spin_in_other_methods": {"LDA": 1, "MP2": 1, "CCSD(T)": 1}, "next_configuration_eV": 0.03, "starts_tried": 15}, {"distance_Å": 2.2, "screening": -0.000138, "electrons": "35 σ, 34 π, 12 δ", "spin": 3, "S²": 3.75, "highest_filled_level_eV": -4.69, "dipole_D": 0.85, "next_configuration_eV": 0.55, "starts_tried": 15}, {"distance_Å": 2.4, "screening": -0.000231, "electrons": "35 σ, 34 π, 12 δ", "spin": 3, "S²": 3.76, "highest_filled_level_eV": -4.83, "dipole_D": 1.19, "next_configuration_eV": 0.94, "starts_tried": 14}]}, "convergence_with_the_basis": [{"distance_Å": 0.45, "r²SCAN_eV": {"double_zeta": 3263.2, "triple_zeta": 3227.0, "quadruple_zeta": 3220.6}, "triple_over_quadruple_in_%": 0.2}, {"distance_Å": 0.9, "r²SCAN_eV": {"double_zeta": 287.4, "triple_zeta": 284.5, "quadruple_zeta": 283.7}, "triple_over_quadruple_in_%": 0.3}, {"distance_Å": 1.4, "r²SCAN_eV": {"double_zeta": 28.16, "triple_zeta": 27.89, "quadruple_zeta": 27.76}, "triple_over_quadruple_in_%": 0.5}, {"distance_Å": 1.8, "r²SCAN_eV": {"double_zeta": 3.805, "triple_zeta": 3.716, "quadruple_zeta": 3.67}, "triple_over_quadruple_in_%": 1.2}], "against_VASP": {"about": "How close VASP's PAW files can come. These are other runs than those above: r²SCAN without spin and with Fermi smearing of 0.3 eV, for the pair and its atoms, so that both codes treat spin and occupations alike. The values are free energies. VASP had its PBE-made files, a cubic box of 11 Å and the stated cutoff. Its error is against PySCF with all electrons, and includes those of its frozen cores, its overlapping spheres, its cutoff and its box, and that of PySCF's basis. The box's reached 3.5% in tests with Cs, at 3 eV. VASP's error is given as a percentage only where the all-electron repulsion is over 3 eV. A null is a run that didn't converge or finish, as VASP's may not where its spheres overlap far.", "values": [{"distance_Å": 1.0, "all_electrons_eV": 175.2, "VASP_eV": {"Ge and In at 400 eV": 71.77, "Ge_d and In_d at 400 eV": 78.12, "Ge_sv_GW and In_sv_GW at 900 eV": 212.0}, "error_in_%": {"Ge and In at 400 eV": -59.0, "Ge_d and In_d at 400 eV": -55.4, "Ge_sv_GW and In_sv_GW at 900 eV": 21.0}}, {"distance_Å": 1.1, "all_electrons_eV": 108.6, "VASP_eV": {"Ge and In at 400 eV": 55.81, "Ge_d and In_d at 400 eV": 51.69, "Ge_sv_GW and In_sv_GW at 900 eV": 121.2}, "error_in_%": {"Ge and In at 400 eV": -48.6, "Ge_d and In_d at 400 eV": -52.4, "Ge_sv_GW and In_sv_GW at 900 eV": 11.6}}, {"distance_Å": 1.2, "all_electrons_eV": 68.32, "VASP_eV": {"Ge and In at 400 eV": 42.66, "Ge_d and In_d at 400 eV": 37.79, "Ge_sv_GW and In_sv_GW at 900 eV": 71.98}, "error_in_%": {"Ge and In at 400 eV": -37.6, "Ge_d and In_d at 400 eV": -44.7, "Ge_sv_GW and In_sv_GW at 900 eV": 5.4}}, {"distance_Å": 1.3, "all_electrons_eV": 43.48, "VASP_eV": {"Ge and In at 400 eV": 31.87, "Ge_d and In_d at 400 eV": 29.09, "Ge_sv_GW and In_sv_GW at 900 eV": 44.28}, "error_in_%": {"Ge and In at 400 eV": -26.7, "Ge_d and In_d at 400 eV": -33.1, "Ge_sv_GW and In_sv_GW at 900 eV": 1.8}}, {"distance_Å": 1.4, "all_electrons_eV": 27.82, "VASP_eV": {"Ge and In at 400 eV": 23.11, "Ge_d and In_d at 400 eV": 22.17, "Ge_sv_GW and In_sv_GW at 900 eV": 27.89}, "error_in_%": {"Ge and In at 400 eV": -16.9, "Ge_d and In_d at 400 eV": -20.3, "Ge_sv_GW and In_sv_GW at 900 eV": 0.3}}, {"distance_Å": 1.5, "all_electrons_eV": 17.7, "VASP_eV": {"Ge and In at 400 eV": 16.11, "Ge_d and In_d at 400 eV": 16.09, "Ge_sv_GW and In_sv_GW at 900 eV": 17.71}, "error_in_%": {"Ge and In at 400 eV": -8.9, "Ge_d and In_d at 400 eV": -9.1, "Ge_sv_GW and In_sv_GW at 900 eV": 0.1}}, {"distance_Å": 1.6, "all_electrons_eV": 11.04, "VASP_eV": {"Ge and In at 400 eV": 10.7, "Ge_d and In_d at 400 eV": 10.96, "Ge_sv_GW and In_sv_GW at 900 eV": 11.11}, "error_in_%": {"Ge and In at 400 eV": -3.1, "Ge_d and In_d at 400 eV": -0.8, "Ge_sv_GW and In_sv_GW at 900 eV": 0.6}}, {"distance_Å": 1.8, "all_electrons_eV": 3.639, "VASP_eV": {"Ge and In at 400 eV": 3.75, "Ge_d and In_d at 400 eV": 3.864, "Ge_sv_GW and In_sv_GW at 900 eV": 3.669}, "error_in_%": {"Ge and In at 400 eV": 3.0, "Ge_d and In_d at 400 eV": 6.2, "Ge_sv_GW and In_sv_GW at 900 eV": 0.8}}, {"distance_Å": 2.0, "all_electrons_eV": 0.308, "VASP_eV": {"Ge and In at 400 eV": 0.386, "Ge_d and In_d at 400 eV": 0.327, "Ge_sv_GW and In_sv_GW at 900 eV": 0.307}}, {"distance_Å": 2.2, "all_electrons_eV": -1.173, "VASP_eV": {"Ge and In at 400 eV": -1.12, "Ge_d and In_d at 400 eV": -1.186, "Ge_sv_GW and In_sv_GW at 900 eV": -1.179}}]}, "notes_on_the_results": {"doubts": ["At 0.45 Å the outermost electron's level is bound by under 1 eV, if at all, so the basis may hold it too tightly."]}, "run_times": ["a free atom's levels in PySCF, in r²SCAN and then Hartree–Fock, to choose its frozen core, 2 runs (1 atoms): 3 s each on 16 vCPUs (AMD EPYC).", "all-electron runs of a free atom in PySCF: a search of its configurations in r²SCAN, and then LDA, PBE0, ωB97M-V, Hartree–Fock, MP2 and CCSD(T), 2 runs (1 atoms): 18 to 30 s each on 16 vCPUs (AMD EPYC).", "all-electron runs of the pair at each distance in PySCF: a search of its configurations in r²SCAN, and then LDA, PBE0, ωB97M-V, Hartree–Fock, MP2 and CCSD(T) (2 atoms): 1,665 s on 32 vCPUs (AMD EPYC).", "a search of the pair's configurations, in all-electron Hartree–Fock in PySCF (2 atoms): 1,118 s on 16 vCPUs (Intel Xeon).", "all-electron r²SCAN single points without spin in PySCF, of the pair and its atoms (2 atoms): 91 s on 16 vCPUs (AMD EPYC)."]}